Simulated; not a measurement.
{"material": "amorphous SiO₂/largely crystalline HfO₂ with an oxide layer of 75% Pb and 25% Ta", "family": "dipole layers between amorphous silica and largely crystalline hafnia", "design": {"dopant": "Pb", "codopant": "Ta", "share": 25}, "added_cations_1e14_per_cm2": {"Pb": 5.44, "Ta": 1.81}, "method": "Learned potentials made this structure. NEP89 quenched the two films, and PET-MAD relaxed them, and then, with every mass set to 25 u, melted the middle of the stack at 5000 K, held it at 3200 K for 4.5 ps, cooled it to 1400 K in 9 ps and then to 100 K, and relaxed it. r²SCAN at 500 eV (PAW, Γ point, dipole correction) then relaxed it for up to 12 steps, towards 0.12 eV/Å. Atoms tagged 0 stayed where the potentials put them, and those tagged 2 moved as one body. The undoped stacks' and crystalline oxides' values were calculated beforehand in the DFT code, with the same PAW files. A threshold shift is the vacuum step of a blank, which is the same stack with a layer of HfO₂, less this stack's.", "check_against_measurements": "This method missed its check: for six elements, differences between mean shifts were 0.32 V off, where 0.25 was allowed and predicting no change gives 0.44. That supports a large change's direction, and not its size. The other quantities are unchecked. No measured shift was compared for Pb.", "limits": "There is no silicon channel, gate metal or fixed charge, and the layer was put at the interface by hand. The potentials have no explicit long-range electrostatics. PET-MAD's energies favour large dipoles more than r²SCAN's do, so it probably exaggerates differences between layers. The slab's free faces can set its gap. The melt's height is fixed by an assumed volume for each oxide, which the added thickness mostly repeats.", "note": "This is one small glass. Its step scatters from glass to glass by 0.6 to 1.2 V, depending on the layer, so only the mean of many is a prediction. A state's shares are as the DFT code divides it among the atoms, and another division would give other shares.", "zero_of_the_shifts": "The blank only adds HfO₂ to HfO₂, which should shift nothing, yet its vacuum step lies 0.26 ± 0.05 V from that of the stack with no layer, for an unknown cause. So the zero of these shifts is unsure by about that much, and those from the blank were mostly more negative than the measured ones.", "threshold_shift_of_all_cells_V": {"mean": -0.718, "standard_error": 0.073, "cells": 128, "mean_from_the_stack_with_no_layer": -0.453}, "r2SCAN": {"vacuum_step_hafnia_less_silica_eV": -1.307, "slab_gap_eV": 3.726, "highest_filled_state_shares": {"Si": 0.04, "O": 0.74, "Hf": 0.01, "Ta": 0.01, "Pb": 0.2}, "lowest_empty_state_shares": {"Si": 0.01, "O": 0.41, "Hf": 0.05, "Ta": 0.03, "Pb": 0.5}, "threshold_shift_V": 0.686, "largest_force_left_eV_per_angstrom": 0.101, "dopants": {"Pb": {"effective_coordination_number": 3.84, "oxygen_bond_angstrom": 2.391, "share_of_its_oxygens_on_Si": 0.37, "share_of_its_oxygens_on_Hf": 0.63}, "Ta": {"effective_coordination_number": 4.82, "oxygen_bond_angstrom": 1.917, "share_of_its_oxygens_on_Si": 0.1, "share_of_its_oxygens_on_Hf": 0.6}}, "Si_O_Si_bridges": 43, "oxygens_on_one_Si": 10, "O_O_bonds": 0}, "structure_from_the_learned_potentials": {"cell_angstrom": [10.5, 10.5, 30.0], "elements": "Si O O Si Si O O O O Si O O O Si O Si O Si O O O O Si O Si Si Si Si O O Si O O O Si Si Si Si O O O O Si O O O Si O O O O O O O O Si O O O O O O O O O Si O Si O Si O Si O O O Hf O O Hf O Hf Hf Hf O O Hf Hf O Hf O O O Hf O Hf O O O O O Hf Hf O O Hf O Hf O O O O O O Hf Hf O O Hf O O O O O Hf O Hf O O O Hf O Hf O O O Hf Hf O O Hf O O O O O O Ta O O Ta Pb Pb O O Pb O O Pb O Pb Pb O O", "tags": "0111101011101010110111000111001100110100100001010011111111011110001000012122112121212112222112111121222122111121111221221211222222122112121121211111111111111111111", "positions_angstrom": [[6.169, 8.598, 8.662], [0.869, 9.892, 12.001], [9.432, 2.908, 10.169], [9.9, 9.865, 11.26], [7.665, 5.804, 11.964], [3.147, 6.063, 6.903], [3.757, 6.412, 10.923], [7.966, 6.501, 6.16], [5.51, 8.521, 10.209], [7.595, 0.342, 12.969], [1.803, 3.641, 17.373], [3.481, 0.656, 8.323], [8.488, 4.39, 11.938], [1.668, 5.991, 7.593], [6.351, 10.042, 12.323], [1.436, 3.488, 6.294], [0.801, 1.941, 15.201], [3.554, 3.8, 13.461], [7.749, 8.847, 8.853], [1.953, 3.654, 13.471], [5.023, 1.3, 10.331], [2.41, 8.707, 10.333], [9.06, 3.06, 6.64], [9.16, 4.525, 7.284], [2.323, 1.757, 8.51], [8.949, 2.874, 11.75], [4.749, 6.18, 12.177], [2.27, 7.067, 10.572], [2.502, 4.258, 5.281], [5.231, 5.897, 5.503], [8.639, 7.695, 9.639], [8.259, 6.567, 13.243], [0.892, 1.212, 9.032], [1.892, 6.64, 9.073], [5.263, 8.966, 11.786], [0.563, 3.046, 14.009], [6.396, 6.218, 6.647], [2.415, 9.885, 11.429], [6.425, 4.864, 7.584], [9.197, 1.808, 7.673], [7.786, 1.824, 12.261], [5.918, 7.503, 7.503], [6.14, 3.351, 7.007], [2.119, 2.193, 6.958], [5.834, 2.175, 8.077], [2.983, 2.842, 9.573], [3.899, 4.96, 5.93], [3.8, 9.57, 12.226], [10.445, 3.09, 5.699], [4.702, 3.563, 6.258], [3.955, 5.377, 13.36], [2.566, 0.976, 11.184], [1.237, 6.632, 11.684], [10.229, 2.525, 12.714], [5.319, 7.615, 12.69], [3.69, 2.091, 10.862], [4.057, 3.031, 12.106], [9.405, 0.448, 10.15], [7.493, 2.953, 6.125], [7.368, 3.412, 19.148], [7.807, 6.709, 10.611], [9.754, 8.432, 10.535], [9.112, 4.809, 17.285], [9.209, 6.753, 8.491], [0.376, 6.528, 6.672], [5.028, 0.92, 8.741], [8.94, 9.997, 12.579], [9.854, 1.72, 9.155], [5.696, 10.062, 8.241], [9.309, 6.097, 7.042], [1.32, 4.409, 7.654], [2.152, 10.332, 20.076], [7.405, 10.134, 22.901], [7.457, 0.71, 18.799], [2.151, 2.399, 24.667], [5.655, 3.77, 23.192], [7.431, 8.677, 19.161], [3.954, 5.76, 19.021], [3.907, 6.354, 24.295], [4.375, 8.273, 18.832], [2.155, 3.769, 23.194], [3.952, 2.086, 20.596], [9.154, 9.02, 23.194], [5.698, 6.128, 20.774], [5.658, 5.208, 24.718], [7.37, 2.024, 20.554], [9.061, 4.657, 19.4], [7.403, 7.608, 22.71], [0.407, 6.355, 24.295], [0.402, 7.607, 22.71], [9.155, 7.65, 24.668], [4.084, 3.187, 18.908], [0.344, 7.158, 20.645], [5.657, 10.458, 24.717], [5.719, 4.671, 19.208], [3.531, 0.288, 19.302], [9.219, 8.707, 21.034], [0.721, 0.23, 19.366], [2.152, 7.648, 24.67], [2.176, 8.887, 20.842], [2.154, 9.019, 23.196], [7.407, 6.355, 24.294], [3.9, 7.607, 22.711], [5.637, 8.714, 21.05], [0.405, 1.106, 24.292], [0.405, 10.133, 22.904], [0.31, 2.053, 20.603], [7.463, 5.986, 19.011], [2.072, 3.49, 20.746], [0.006, 8.219, 18.886], [0.401, 2.357, 22.708], [9.111, 6.134, 20.919], [0.383, 5.603, 19.203], [10.304, 3.292, 16.757], [5.665, 9.835, 19.17], [9.155, 10.458, 24.718], [3.898, 2.357, 22.708], [7.405, 7.32, 20.642], [0.407, 4.884, 22.905], [2.156, 10.457, 24.718], [2.2, 6.322, 20.745], [5.652, 2.4, 24.663], [5.973, 9.904, 17.142], [4.008, 7.257, 20.552], [2.158, 5.207, 24.719], [3.905, 1.106, 24.292], [9.152, 2.4, 24.664], [3.905, 4.883, 22.904], [5.653, 7.65, 24.666], [9.155, 3.771, 23.192], [10.005, 7.322, 16.019], [7.406, 1.106, 24.291], [3.904, 10.133, 22.904], [5.642, 0.912, 20.58], [9.107, 0.895, 20.701], [5.654, 9.021, 23.193], [2.223, 4.721, 19.062], [7.4, 2.359, 22.707], [5.593, 3.43, 21.042], [9.132, 9.908, 19.238], [9.156, 5.208, 24.718], [6.058, 2.036, 16.612], [7.406, 4.886, 22.902], [9.174, 3.426, 21.1], [5.726, 5.044, 17.143], [6.101, 5.314, 11.938], [0.819, 7.745, 17.214], [2.147, 6.446, 17.326], [8.824, 1.982, 16.52], [7.358, 0.656, 16.634], [10.312, 10.264, 15.198], [4.309, 7.026, 16.898], [8.992, 9.929, 17.143], [7.522, 0.396, 14.616], [3.463, 2.069, 16.777], [1.575, 9.229, 16.494], [10.281, 4.202, 14.836], [7.859, 6.61, 16.756], [2.148, 1.036, 21.186], [6.408, 3.793, 15.367], [10.499, 6.448, 13.571], [10.288, 2.956, 18.875], [4.222, 3.232, 14.82]]}, "structure_after_r2SCAN": {"cell_angstrom": [10.5, 10.5, 30.0], "elements": "Si O O Si Si O O O O Si O O O Si O Si O Si O O O O Si O Si Si Si Si O O Si O O O Si Si Si Si O O O O Si O O O Si O O O O O O O O Si O O O O O O O O O Si O Si O Si O Si O O O Hf O O Hf O Hf Hf Hf O O Hf Hf O Hf O O O Hf O Hf O O O O O Hf Hf O O Hf O Hf O O O O O O Hf Hf O O Hf O O O O O Hf O Hf O O O Hf O Hf O O O Hf Hf O O Hf O O O O O O Ta O O Ta Pb Pb O O Pb O O Pb O Pb Pb O O", "tags": "0111101011101010110111000111001100110100100001010011111111011110001000012122112121212112222112111121222122111121111221221211222222122112121121211111111111111111111", "positions_angstrom": [[6.169, 8.598, 8.662], [0.844, 9.976, 11.921], [9.418, 2.975, 10.064], [9.882, 9.896, 11.191], [7.575, 5.835, 11.968], [3.147, 6.063, 6.903], [3.819, 6.566, 10.756], [7.966, 6.501, 6.16], [5.492, 8.518, 10.175], [7.521, 0.44, 12.752], [1.679, 3.967, 16.974], [3.481, 0.656, 8.323], [8.452, 4.463, 11.861], [1.668, 5.991, 7.593], [6.271, 10.121, 12.173], [1.436, 3.488, 6.294], [0.802, 2.213, 14.974], [3.474, 3.935, 13.226], [7.749, 8.847, 8.853], [1.9, 3.714, 12.998], [5.017, 1.3, 10.32], [2.407, 8.871, 10.162], [9.06, 3.06, 6.64], [9.16, 4.525, 7.284], [2.323, 1.757, 8.51], [8.877, 2.947, 11.611], [4.724, 6.274, 12.048], [2.331, 7.233, 10.486], [2.502, 4.258, 5.281], [5.231, 5.897, 5.503], [8.654, 7.714, 9.628], [8.005, 6.514, 13.352], [0.892, 1.212, 9.032], [1.892, 6.64, 9.073], [5.216, 8.997, 11.723], [0.554, 3.203, 13.701], [6.396, 6.218, 6.647], [2.39, 9.961, 11.355], [6.425, 4.864, 7.584], [9.197, 1.808, 7.673], [7.695, 1.887, 12.0], [5.918, 7.503, 7.503], [6.14, 3.351, 7.007], [2.119, 2.193, 6.958], [5.834, 2.175, 8.077], [2.99, 2.863, 9.53], [3.899, 4.96, 5.93], [3.73, 9.528, 12.174], [10.445, 3.09, 5.699], [4.702, 3.563, 6.258], [3.854, 5.513, 13.187], [2.597, 1.065, 11.249], [1.419, 6.906, 11.72], [10.123, 2.515, 12.57], [5.331, 7.662, 12.648], [3.716, 2.149, 10.819], [4.163, 3.166, 11.964], [9.36, 0.47, 10.1], [7.493, 2.953, 6.125], [7.251, 3.812, 18.678], [7.846, 6.801, 10.682], [9.806, 8.459, 10.472], [9.01, 5.198, 16.776], [9.209, 6.753, 8.491], [0.376, 6.528, 6.672], [5.028, 0.92, 8.741], [8.857, 10.032, 12.454], [9.854, 1.72, 9.155], [5.696, 10.062, 8.241], [9.309, 6.097, 7.042], [1.32, 4.409, 7.654], [2.027, 10.739, 19.64], [7.278, 10.538, 22.431], [7.362, 1.1, 18.397], [2.024, 2.803, 24.196], [5.528, 4.174, 22.721], [7.321, 9.084, 18.749], [3.854, 6.167, 18.569], [3.78, 6.758, 23.824], [4.23, 8.672, 18.384], [2.028, 4.173, 22.724], [3.837, 2.484, 20.14], [9.027, 9.424, 22.724], [5.582, 6.519, 20.324], [5.53, 5.613, 24.247], [7.261, 2.435, 20.094], [8.93, 5.076, 18.904], [7.276, 8.012, 22.24], [0.28, 6.76, 23.824], [0.275, 8.012, 22.239], [9.028, 8.054, 24.197], [3.95, 3.598, 18.466], [0.228, 7.536, 20.195], [5.53, 10.863, 24.247], [5.607, 5.079, 18.738], [3.409, 0.686, 18.872], [9.111, 9.087, 20.596], [0.609, 0.652, 18.92], [2.025, 8.053, 24.199], [2.049, 9.289, 20.39], [2.027, 9.424, 22.725], [7.28, 6.759, 23.823], [3.772, 8.012, 22.24], [5.497, 9.103, 20.592], [0.278, 1.51, 23.822], [0.278, 10.537, 22.433], [0.19, 2.461, 20.15], [7.337, 6.384, 18.534], [1.928, 3.889, 20.275], [-0.086, 8.626, 18.476], [0.274, 2.761, 22.237], [8.998, 6.517, 20.442], [0.271, 6.038, 18.665], [10.179, 3.62, 16.36], [5.541, 10.21, 18.751], [9.028, 10.862, 24.247], [3.771, 2.761, 22.238], [7.289, 7.693, 20.173], [0.28, 5.288, 22.434], [2.029, 10.862, 24.248], [2.079, 6.706, 20.278], [5.525, 2.804, 24.193], [5.877, 10.215, 16.744], [3.885, 7.642, 20.093], [2.031, 5.611, 24.249], [3.778, 1.51, 23.822], [9.025, 2.804, 24.193], [3.778, 5.288, 22.434], [5.526, 8.054, 24.195], [9.028, 4.175, 22.721], [9.946, 7.74, 15.589], [7.279, 1.511, 23.82], [3.777, 10.537, 22.434], [5.527, 1.32, 20.122], [8.996, 1.297, 20.291], [5.527, 9.425, 22.723], [2.137, 5.113, 18.573], [7.273, 2.764, 22.237], [5.474, 3.83, 20.576], [9.032, 10.295, 18.849], [9.029, 5.613, 24.247], [5.92, 2.35, 16.326], [7.279, 5.29, 22.431], [9.053, 3.844, 20.626], [5.618, 5.456, 16.677], [6.029, 5.354, 11.79], [0.744, 8.015, 16.858], [2.091, 6.726, 16.822], [8.664, 2.384, 16.031], [7.246, 1.005, 16.304], [10.277, 10.532, 14.916], [4.223, 7.479, 16.404], [8.925, 10.344, 16.78], [7.412, 0.588, 14.359], [3.251, 2.278, 16.449], [1.537, 9.502, 16.209], [10.322, 4.465, 14.41], [7.735, 6.95, 16.096], [2.027, 1.433, 20.756], [6.265, 4.055, 15.025], [10.396, 6.63, 13.382], [10.121, 3.333, 18.42], [4.044, 3.396, 14.618]]}, "run_times": ["melt and quench of 2 cells with the learned potential PET-MAD, 64 runs (163 atoms): 2,686 to 6,185 s each on 4 vCPUs (AMD EPYC).", "r²SCAN relaxation, 128 runs (163 atoms): 104 to 767 s each on 16 vCPUs (AMD EPYC, Intel Xeon).", "HSE06 single point, 4 runs (163 atoms): 394 to 766 s each on 16 vCPUs (AMD EPYC, Intel Xeon)."]}